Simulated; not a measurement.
{"formula": "Cs2Co(SO4)2·6H2O", "space_group": "P2_1/c", "property": "magnetic ground state among collinear orders", "method": {"name": "r²SCAN+U (U = 2.3 eV on Co)", "program": "dft", "known_error": "On oxides and halides with a U in our tests, it told rightly whether a magnet has a net moment or is an antiferromagnet in 158 of 184, missed measured ordered moments by 0.3 μB on average, and gave an order to 10 of 11 that really have none. Its competing phases and elements may have used one too. Put on one zero, their energies agreed within 0.13 meV per atom in nine of ten, but about one magnetic run in fifty ended in another state."}, "notes": ["The moments are spins alone, and a site's is that within a sphere whose radius is about 0.4 of its atom's shortest bond.", "In our tests on oxides, the gap in r²SCAN with a U missed measured ones by 0.5 eV on average, and was about as often too wide as too narrow."], "caution": "Some of these results are doubtful; see the notes after them.", "structure": {"cell": {"a": 6.368, "b": 12.837, "c": 9.273, "beta": 107.55}, "sites": [["Cs", "4e", 0.3587, 0.1439, 0.6326], ["Co", "2a", 0, 0, 0], ["H", "4e", 0.0168, 0.6822, 0.6513], ["H", "4e", 0.0705, 0.5961, 0.7769], ["H", "4e", 0.0865, 0.13, 0.2363], ["H", "4e", 0.317, 0.1015, 0.21], ["H", "4e", 0.3079, 0.6411, 0.519], ["H", "4e", 0.3377, 0.5597, 0.4036], ["S", "4e", 0.2577, 0.6451, 0.1027], ["O", "4e", 0.0107, 0.1089, 0.8299], ["O", "4e", 0.0585, 0.6823, 0.1397], ["O", "4e", 0.1592, 0.1138, 0.1599], ["O", "4e", 0.1944, 0.5775, 0.9675], ["O", "4e", 0.2964, 0.566, 0.4968], ["O", "4e", 0.3855, 0.7357, 0.0767], ["O", "4e", 0.3992, 0.584, 0.2325]], "relaxed_in": "r²SCAN+U (U = 2.3 eV on Co)", "starting_structure": "a measured one from the Crystallography Open Database"}, "values": {"magnetic_order": "ferromagnetic", "kind_of_order_is_decided_in_this_method": false, "net_moment_μB_per_formula_unit": 3.0, "magnetisation_T": 0.097, "site_moments_μB": {"Co": 2.65}}, "ground_state": {"method": "r²SCAN+U", "program": "dft", "energy_above_hull_meV_per_atom": 0}, "notes_on_the_results": {"notes": ["The lowest orders that were compared lie within 1 meV per magnetic atom of each other, so in this method the crystal would order only below about 10 K, if at all, unless other pairs of spins couple more strongly.", "The magnetic order is undecided, since the lowest states are too close to rank with confidence. One of them has opposed spins and no net moment, and the values are for another.", "This is the lowest state found from seven collinear starts. With the full k-points, and relaxed only where that promised a gain, the best other state, in which the share of Co–Co pairs that are opposed is none at 6.37 Å and all at 7.92 Å, lies within 0.1 meV per Co of it.", "The electrons with a U may settle in several states, and this is the lowest that a search found in this cell."]}}